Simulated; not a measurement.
{"formula": "Sc4TcTl3", "space_group": "P4/mmm", "property": "optical response and colour of a metal", "method": {"name": "r²SCAN", "program": "dft", "known_error": "In our tests on 21 metals, its reflectance near 633 nm missed the measured one by 4 percentage points in the median, but by 19 to 28 in copper, TiN and AuAl₂, and in an earlier test by 38 in VN."}, "notes": ["The spectrum is that of independent particles, without local fields or spin–orbit coupling. The free electrons' damping isn't calculated, but taken as 0.1 eV. The transitions between bands are smeared by 0.1 eV, and their lifetimes, which would smooth peaks and dips, are left out.", "A reflectance is a flat surface's at normal incidence, and the colour is that of its mirror reflection in daylight. They and ε are means over polarisations. The film is free-standing and has that mean ε, and the sunlight is AM1.5G. The sphere is far smaller than the wavelength, and a value for a range is a mean over photon energy.", "These are the figures of the magnetic order that is given, and can change much with that order. The plasma energy and colour can be far off if the moments are false.", "The lowest plasmon is taken as the first energy at which ε₁ rises through zero with an ε₂ under 2, or under 5 if that zero is sharp. The strongest peak of energy loss can lie far higher. Over 8 eV ε₁ often grazes zero, so the plasmon can be many eV wide, and another zero could have counted. Its energy hasn't been tested against measurement."], "caution": "The crystal's structure or ground state is in some doubt; see the notes after the results.", "structure": {"cell": {"a": 3.392, "c": 14.887}, "sites": [["Sc", "2g", 0, 0, 0.0982], ["Sc", "2g", 0, 0, 0.3636], ["Tc", "1c", 0.5, 0.5, 0], ["Tl", "1d", 0.5, 0.5, 0.5], ["Tl", "2h", 0.5, 0.5, 0.2288]], "relaxed_in": "r²SCAN", "starting_structure": "a calculated one from the Alexandria database"}, "values": {"unscreened_plasma_energy_of_free_electrons_eV": 3.88, "least_unscreened_plasma_energy_over_polarisations_eV": 2.78, "polarisation_of_plasmon_and_onset": "across c", "lowest_plasmon_eV": 11.78, "interband_onset_eV": null, "reflectance_percent": {"450 nm": 54, "550 nm": 54, "633 nm": 52, "650 nm": 52}, "permittivity_at_633_nm": {"ε1": 5.4, "ε2": 22}, "interband_ε2": {"0.5 eV": 40, "0.75 eV": 25, "1 eV": 23, "1.25 eV": 25, "1.5 eV": 23, "2 eV": 22, "3 eV": 16, "5 eV": 8.0}, "colour_CIELAB": {"L*": 78, "a*": -1, "b*": 0, "C*": 1}, "sunlight_absorbed_by_an_opaque_piece_percent": 45, "daylight_through_a_10_nm_film_percent": 19, "width_of_hyperbolic_range_eV": 0.0, "absorption_of_a_small_sphere_in_water_um2_per_um3": {"400 to 700 nm": 12, "700 to 1350 nm": 5.2}, "mean_interband_ε2_from_800_to_2500_nm": 25}, "ground_state": {"method": "r²SCAN", "program": "dft", "energy_above_hull_meV_per_atom": 0, "magnetic_order": "antiferromagnetic", "kind_of_order_is_decided_in_this_method": false}, "notes_on_the_results": {"notes": ["The free electrons' plasma energy is 3.88 eV (4.3 across c and 2.8 along c). The plasmon is given for light polarised across c, where the crystal conducts best. That polarisation's ε₁ first rises through zero at 0.92 eV, but with an ε₂ of 20 that is too damped to count as a plasmon. The lowest zero that is sharp, or has little loss, is the plasmon at 11.78 eV.", "For light polarised across c, the ε₂ of the transitions between bands is already over 1 at 0.3 eV, the lowest energy that is looked at, so no onset is given. A clear window, in which it stays under 1 just above the plasmon, is looked for only where the plasmon lies under 5 eV.", "The absorption of a small sphere of it in water has no strong, clear peak between 0.5 and 5 eV, but rises to 53 μm² per μm³ by 5 eV. The sphere's plasmon needs ε₁ near −3.5 and a small ε₂.", "From 2.54 eV to 3.13 eV, ε₁ is negative for one polarisation and positive for another, and that is the widest of several such stretches. But to count as hyperbolic it has to be larger in size than ε₂ in both, and no such range is 0.05 eV wide. Within that stretch it comes nearest at 2.80 eV, where ε is −3.4 + 18i across c and 2.2 + 18i along c.", "The remaining notes are on the crystal's structure and ground state.", "The magnetic order is undecided, since the lowest states are too close to rank with confidence. DFT often gives a metal weak moments that the real one lacks, so this one's may not be real."]}, "run_times": {"this_property": ["r²SCAN single point with independent-particle optics (8 atoms, 512 k-points, 128-point k-mesh for the optics, 125 bands, k·p interpolation between the k-points, spin-polarised): 5.3 min on 4 vCPUs (Intel Xeon)."]}}